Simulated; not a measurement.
{"formula": "MgMn4S8", "space_group": "R-3m", "property": "band gap", "method": {"name": "HSE06, without phonons or spin–orbit coupling", "program": "dft", "known_error": "In our tests HSE06 left no gap in two magnets that are measured to have one of about 1 eV or more."}, "notes": ["The calculation keeps the crystal's symmetry, so it could miss a gap that needs orbitals or charges to order, or atoms to pair.", "The remaining notes are on the crystal's structure and ground state.", "Without a U, r²SCAN can turn an insulating sulfide or selenide with moments into a metal, as r²SCAN did GaV₄S₈ in our tests, though most such metals had no gap in HSE06 either.", "r²SCAN can give a metal moments that are too large, or that the real one lacks, and can choose the wrong order."], "caution": "The crystal's structure or ground state is in some doubt; see the notes after the results.", "structure": {"cell": {"a": 6.914, "c": 18.145}, "sites": [["Mg", "3a", 0, 0, 0], ["Mn", "3b", 0, 0, 0.5], ["Mn", "9d", 0.5, 0, 0.5], ["S", "6c", 0, 0, 0.2376], ["S", "18h", 0.1597, 0.8403, 0.0933]], "relaxed_in": "r²SCAN", "starting_structure": "a calculated one from the Materials Project"}, "values": {"band_gap_eV": 0.0}, "ground_state": {"method": "r²SCAN", "program": "dft", "energy_above_hull_meV_per_atom": 32, "band_gap_eV": 0.0, "magnetic_order": "ferrimagnetic", "kind_of_order_is_decided_in_this_method": false}, "notes_on_the_results": {"notes": ["It isn't counted as a half-metal in HSE06: the majority spin has a gap of 0.40 eV, but the Fermi level lies at or beyond its upper edge.", "The remaining notes are on the crystal's structure and ground state.", "The magnetic order is undecided, since the lowest states are too close to rank with confidence.", "The Mn ions lie on a symmetry axis and, by a rough count from the net moment, may have their d level partly filled, and no run started from a Jahn–Teller distortion that alternates from ion to ion. So r²SCAN could have missed a gap that needs such a distortion, or an order of the orbitals or charges."]}, "run_times": {"this_property": ["HSE06 single point, 2 runs (13 atoms, 4×4×4 k-mesh, spin-polarised): 34 to 40 s each on 16 vCPUs (AMD EPYC).", "PBEsol+U single point, 6 runs (13 atoms, 16 k-points, spin-polarised): 7 to 11 s each on 4 vCPUs (AMD EPYC), summing to 50 s.", "PBEsol+U search for the lowest filling of the orbitals (13 atoms, 16 k-points, spin-polarised, light settings): 9 s on 4 vCPUs (AMD EPYC).", "Together these used 24 vCPU-minutes."]}}